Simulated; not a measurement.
{"material": "amorphous La₀.₈Zr₀.₂O₁.₆ on Si₃Ge", "family": "amorphous insulators on silicon, germanium and other cubic channels", "design": {"channel": "Si3Ge", "host": "La", "guest": "Zr", "share": 0.2, "nitrogen": 0}, "what": "one cell of amorphous La₀.₈Zr₀.₂O₁.₆", "formula": "La28Zr7O56", "method": "Quenched from the melt with the learned potential PET-MAD, which also gave the vibrations, and relaxed with its cell in r²SCAN (our DFT code). The gap with vibrations is from one snapshot, so its difference from the gap at rest is noisy. A gap is at Γ. It passes over one filled level for every 20 anions, and up to as many empty ones that are spread over fewer than ten atoms. The optical permittivity is from r²SCAN in VASP.", "check_against_measurements": {"summary": "This method failed its check, against internal photoemission from one group on 12 channels and photoemission from seven groups on silicon. Between channels, a change in the insulator's conduction edge over the channel's valence edge was 0.68 eV off (root mean square), where 0.5 was allowed and predicting no change gives 0.70. A change of insulator was 0.69 eV off for electrons, against 0.64, and 0.87 for holes, against 0.92. Without silica, both were about twice as far off as predicting no change. Against internal photoemission, the conduction edges of insulators other than silica lay 0.5 eV too low on silicon, on average, and 0.5 eV too high on germanium. Barriers for holes were 0.7 eV too high on average, and Al₂O₃'s and HfO₂'s on silicon 0.9 to 2.3 eV too high. Nine of the alloy channels weren't compared, SiGe among them. The channel's gap, which the barrier for electrons subtracts, is unchecked, as are the density, the permittivity and the bonds.", "properties": {}}, "caveats": ["By our own rule, a cell is partly crystallised if its cations' strongest Bragg peak is over half a perfect crystal's. Glassy ones have 0.15 to 0.4 of it, and some lie between.", "The hybrid's gaps of these glasses can miss those of real films by about 2 eV either way. Silica's is 9.9 eV against a measured 8.9 (Afanas'ev and Stesmans, 2000)."], "quench_ps": 13.8, "partly_crystallised": false, "density_g_cm3": 6.08, "optical_permittivity_zz": 4.384, "gap_ev": {"r2scan": 3.848, "hse06": 4.859, "dielectric_dependent_pbe0": 5.414, "dielectric_dependent_pbe0_with_vibrations": 5.369}, "cations": {"La": {"anions_around": 6.75, "median_bond_angstrom": 2.472}, "Zr": {"anions_around": 5.571, "median_bond_angstrom": 2.087}}, "largest_force_left_ev_angstrom": 0.044, "structure_from_learned_potential": {"lattice_angstrom": [[11.364, 0.0, 0.0], [0.0, 11.364, 0.0], [0.0, 0.0, 11.364]], "sites_fractional": [["La", 0.7419, 0.3579, 0.62], ["O", 0.4616, 0.3592, 0.254], ["O", 0.6687, 0.2272, 0.1549], ["La", 0.4946, 0.8401, 0.6349], ["Zr", 0.0118, 0.8548, 0.9337], ["O", 0.5491, 0.5523, 0.3992], ["La", 0.971, 0.1789, 0.4295], ["O", 0.9713, 0.2908, 0.6251], ["O", 0.6342, 0.7717, 0.7931], ["O", 0.8599, 0.497, 0.7401], ["O", 0.7234, 0.0339, 0.8941], ["La", 0.6501, 0.3476, 0.3306], ["O", 0.4881, 0.0026, 0.7836], ["O", 0.5265, 0.2262, 0.9273], ["Zr", 0.4637, 0.5064, 0.562], ["La", 0.987, 0.5216, 0.5777], ["O", 0.4071, 0.7596, 0.0809], ["La", 0.788, 0.6716, 0.0857], ["La", 0.4345, 0.1876, 0.5379], ["O", 0.1109, 0.2042, 0.8092], ["O", 0.1595, 0.1717, 0.5285], ["La", 0.9349, 0.4784, 0.26], ["O", 0.4071, 0.4885, 0.7337], ["O", 0.1, 0.965, 0.0558], ["O", 0.389, 0.7738, 0.7969], ["O", 0.7281, 0.478, 0.1793], ["O", 0.82, 0.4723, 0.4412], ["La", 0.336, 0.3462, 0.922], ["La", 0.1724, 0.5881, 0.0796], ["La", 0.2413, 0.6381, 0.7532], ["La", 0.5051, 0.6021, 0.8646], ["Zr", 0.7138, 0.0467, 0.4708], ["O", 0.7106, 0.5724, 0.9162], ["O", 0.071, 0.0641, 0.2853], ["La", 0.9831, 0.4053, 0.8968], ["O", 0.7449, 0.2652, 0.8017], ["O", 0.9588, 0.5498, 0.0552], ["La", 0.681, 0.3619, 0.9986], ["La", 0.2529, 0.3643, 0.3318], ["La", 0.777, 0.0669, 0.1012], ["O", 0.1274, 0.4518, 0.735], ["O", 0.772, 0.2222, 0.4481], ["O", 0.1605, 0.7683, 0.2096], ["La", 0.456, 0.1597, 0.176], ["O", 0.633, 0.7218, 0.2221], ["O", 0.0917, 0.5213, 0.3972], ["O", 0.8451, 0.6945, 0.5908], ["O", 0.3133, 0.3876, 0.5284], ["La", 0.5375, 0.8869, 0.2832], ["La", 0.9194, 0.1325, 0.7747], ["O", 0.0479, 0.9569, 0.7909], ["O", 0.9147, 0.2177, 0.9918], ["O", 0.6247, 0.5679, 0.6499], ["O", 0.5574, 0.3509, 0.5319], ["O", 0.155, 0.7571, 0.949], ["O", 0.8822, 0.6857, 0.281], ["La", 0.2084, 0.684, 0.4092], ["Zr", 0.1695, 0.2898, 0.6622], ["La", 0.4852, 0.5624, 0.194], ["La", 0.2318, 0.0106, 0.4047], ["O", 0.3274, 0.2191, 0.7265], ["O", 0.3433, 0.9544, 0.2336], ["O", 0.3435, 0.9764, 0.5836], ["O", 0.1085, 0.6839, 0.6044], ["O", 0.6424, 0.869, 0.4749], ["O", 0.0843, 0.8603, 0.4389], ["O", 0.139, 0.3863, 0.0133], ["O", 0.2914, 0.5544, 0.2529], ["O", 0.5054, 0.457, 0.011], ["O", 0.0453, 0.3052, 0.2731], ["La", 0.722, 0.664, 0.4202], ["La", 0.9772, 0.8482, 0.6145], ["La", 0.5262, 0.8858, 0.9468], ["Zr", 0.2639, 0.872, 0.0948], ["O", 0.9083, 0.7509, 0.8245], ["O", 0.3355, 0.1778, 0.3535], ["O", 0.8136, 0.007, 0.3187], ["O", 0.3405, 0.9779, 0.9725], ["O", 0.8746, 0.0314, 0.5805], ["O", 0.6275, 0.1241, 0.6227], ["La", 0.9817, 0.8767, 0.2549], ["La", 0.273, 0.0262, 0.7868], ["O", 0.8801, 0.8627, 0.0606], ["La", 0.0989, 0.1821, 0.104], ["O", 0.3718, 0.6674, 0.5522], ["Zr", 0.612, 0.1322, 0.8055], ["Zr", 0.7688, 0.6541, 0.7558], ["O", 0.5905, 0.9848, 0.1189], ["O", 0.3005, 0.5526, 0.9347], ["O", 0.2935, 0.2256, 0.0857], ["O", 0.5647, 0.0864, 0.3769]]}, "structure_after_r2scan": {"lattice_angstrom": [[11.48, 0.114, 0.169], [0.114, 11.625, -0.181], [0.169, -0.181, 11.107]], "sites_fractional": [["La", 0.7475, 0.3484, 0.6195], ["O", 0.4629, 0.3568, 0.2653], ["O", 0.6669, 0.2319, 0.1501], ["La", 0.4987, 0.834, 0.6336], ["Zr", 0.0126, 0.8519, 0.9341], ["O", 0.5652, 0.5497, 0.3939], ["La", 0.9755, 0.1709, 0.4319], ["O", 0.9729, 0.2932, 0.6253], ["O", 0.6309, 0.7754, 0.8032], ["O", 0.8485, 0.4968, 0.7383], ["O", 0.7296, 0.0393, 0.8889], ["La", 0.6538, 0.3502, 0.3299], ["O", 0.4964, 0.0058, 0.7765], ["O", 0.5238, 0.2279, 0.9275], ["Zr", 0.4849, 0.5258, 0.5644], ["La", 0.9889, 0.5179, 0.5782], ["O", 0.412, 0.755, 0.0583], ["La", 0.7911, 0.6756, 0.0841], ["La", 0.4362, 0.1973, 0.5334], ["O", 0.1098, 0.2067, 0.8255], ["O", 0.1428, 0.1301, 0.5631], ["La", 0.9362, 0.469, 0.2535], ["O", 0.4106, 0.4995, 0.7294], ["O", 0.1017, 0.9556, 0.0561], ["O", 0.3805, 0.7775, 0.7877], ["O", 0.7287, 0.4779, 0.1777], ["O", 0.825, 0.471, 0.4408], ["La", 0.3336, 0.3476, 0.9234], ["La", 0.1645, 0.5887, 0.0825], ["La", 0.2392, 0.6346, 0.7501], ["La", 0.4919, 0.615, 0.8804], ["Zr", 0.7179, 0.0516, 0.4707], ["O", 0.6971, 0.5784, 0.9193], ["O", 0.0797, 0.0584, 0.2853], ["La", 0.9865, 0.4001, 0.8985], ["O", 0.7478, 0.2648, 0.8058], ["O", 0.9547, 0.5502, 0.0491], ["La", 0.6757, 0.3681, 0.9958], ["La", 0.251, 0.3614, 0.3183], ["La", 0.781, 0.0717, 0.1017], ["O", 0.1224, 0.4473, 0.7428], ["O", 0.7773, 0.2234, 0.4436], ["O", 0.1669, 0.7694, 0.2076], ["La", 0.4597, 0.1628, 0.1743], ["O", 0.6306, 0.7244, 0.2247], ["O", 0.0866, 0.5242, 0.3832], ["O", 0.8459, 0.6941, 0.5933], ["O", 0.2659, 0.3558, 0.5283], ["La", 0.5433, 0.8949, 0.2868], ["La", 0.9249, 0.1301, 0.7815], ["O", 0.0438, 0.9517, 0.7908], ["O", 0.9169, 0.2077, 0.0002], ["O", 0.6197, 0.6005, 0.6393], ["O", 0.5546, 0.3616, 0.5382], ["O", 0.1499, 0.7475, 0.943], ["O", 0.8849, 0.6852, 0.2774], ["La", 0.2028, 0.6822, 0.4074], ["Zr", 0.1651, 0.2817, 0.66], ["La", 0.488, 0.5637, 0.2008], ["La", 0.2345, 0.0046, 0.4084], ["O", 0.3255, 0.2178, 0.7269], ["O", 0.3488, 0.9413, 0.2304], ["O", 0.3592, 0.9736, 0.5746], ["O", 0.1039, 0.68, 0.6059], ["O", 0.6498, 0.879, 0.4738], ["O", 0.0836, 0.8595, 0.4426], ["O", 0.1329, 0.3875, 0.0284], ["O", 0.2948, 0.5543, 0.2504], ["O", 0.498, 0.4583, 0.0126], ["O", 0.0451, 0.296, 0.2754], ["La", 0.7303, 0.6646, 0.4173], ["La", 0.9703, 0.8471, 0.6156], ["La", 0.5294, 0.8989, 0.9439], ["Zr", 0.2688, 0.8656, 0.0876], ["O", 0.8987, 0.7487, 0.8346], ["O", 0.3304, 0.1721, 0.3558], ["O", 0.8227, 0.0136, 0.3165], ["O", 0.3356, 0.9804, 0.97], ["O", 0.8682, 0.0323, 0.5836], ["O", 0.6303, 0.1433, 0.6201], ["La", 0.9864, 0.8787, 0.2543], ["La", 0.276, 0.0275, 0.7749], ["O", 0.8814, 0.8643, 0.0663], ["La", 0.1039, 0.1745, 0.0984], ["O", 0.3709, 0.664, 0.538], ["Zr", 0.6159, 0.1342, 0.8039], ["Zr", 0.7663, 0.6574, 0.7609], ["O", 0.5966, 0.989, 0.1196], ["O", 0.2928, 0.5481, 0.9346], ["O", 0.294, 0.237, 0.0973], ["O", 0.5703, 0.0927, 0.3755]]}, "run_times": ["r²SCAN and HSE06 on the channel's crystal in our DFT code (8 atoms): 120 s on 16 vCPUs (Intel Xeon).", "melt, quench and vibrations of the glass with PET-MAD, 6 runs (91 atoms): 1,679 to 1,784 s each on 4 vCPUs (AMD EPYC).", "r²SCAN relaxation of the glass in our DFT code, 6 runs (91 atoms): 136 to 759 s each on 16 vCPUs (AMD EPYC, Intel Xeon).", "levels of the glass in our DFT code, once with HSE06 and twice with dielectric-dependent PBE0, 6 runs (91 atoms): 269 to 463 s each on 16 vCPUs (AMD EPYC, Intel Xeon).", "melt and quench of the insulator on the channel with PET-MAD, 10 runs (208 atoms): 804 to 1,732 s each on 16 vCPUs (AMD EPYC, Intel Xeon).", "r²SCAN relaxation of the stack in our DFT code, 10 runs (208 atoms): 160 to 319 s each on 16 vCPUs (AMD EPYC, Intel Xeon)."]}